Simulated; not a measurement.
{"formula": "Mn2GeSe4", "space_group": "I-42m", "property": "relaxed structure and formation energy", "method": {"name": "r²SCAN+rVV10", "program": "dft"}, "notes": ["A learned potential took the relaxation's first steps, and DFT finished it. No distortion of lower symmetry was looked for, except any that an order of spins or orbitals brings, so the crystal may be unstable against one.", "The hull is built from a list of measured and predicted phases of these elements, in the same method. Most of those were relaxed by a learned potential and then loosely by DFT, which in a few left the potential's cell as it was.", "In our tests the cohesive energies of 22 transition metals missed by 0.4 eV per atom on average, and a compound carries its elements' errors in proportion.", "Without a U, the gap in r²SCAN+rVV10 of a compound with moments on an open d shell can be several times too narrow.", "r²SCAN+rVV10 can choose the wrong magnetic order, or give one to a crystal that really has none."], "structure": {"cell": {"a": 5.802, "c": 10.651}, "sites": [["Mn", "4d", 0, 0.5, 0.25], ["Ge", "2a", 0, 0, 0], ["Se", "8i", 0.2479, 0.2479, 0.1143]], "relaxed_in": "r²SCAN+rVV10", "before_relaxation": {"source": "a calculated one from the Alexandria database", "space_group": "I-42m", "cell": {"a": 5.98, "c": 10.627}, "sites": [["Mn", "4d", 0, 0.5, 0.25], ["Ge", "2a", 0, 0, 0], ["Se", "8i", 0.2441, 0.2441, 0.1164]]}}, "values": {"formation_energy_eV_per_atom": -0.638, "energy_above_hull_meV_per_atom": 23, "cohesive_energy_eV_per_atom": 3.75, "band_gap_eV": 1.57, "gap_is_direct": false, "least_direct_gap_eV": 2.01, "density_g_per_cm3": 4.62, "volume_Å3_per_atom": 25.61, "magnetic_order": "antiferromagnetic", "kind_of_order_is_decided_in_this_method": true, "net_moment_μB_per_formula_unit": 0.0, "dimensions_of_bonding": 3, "is_polar": false, "nearest_neighbours_Å": {"Ge–Se": 2.37, "Mn–Se": 2.51}, "neighbours": {"Mn": "4 Se at 2.51 Å [MnSe₄ tetrahedron]", "Ge": "4 Se at 2.37 Å [GeSe₄ tetrahedron, angles 105 to 118°]", "Se": "1 Ge at 2.37 Å and 2 Mn at 2.51 Å"}, "shortest_distances_of_other_pairs_Å": {"Mn–Ge": 3.94}, "lowest_mixture_of_other_formulas": [{"formula": "MnSe", "space_group": "P6_3/mmc", "share_of_atoms": 0.571, "formation_energy_eV_per_atom": -0.93, "structure_is_from": "the Materials Project"}, {"formula": "GeSe2", "space_group": "I-42d", "share_of_atoms": 0.429, "formation_energy_eV_per_atom": -0.301, "structure_is_from": "the Materials Project"}], "energy_above_that_mixture_meV_per_atom": 23}, "measured": ["Measured on Mn2GeSe4 (orthorhombic): density 5.062 g/cm³ (X-ray density from lattice parameters).", "Measured on Mn2GeSe4 (Pnma): volume 23.35 Å³/atom (diffraction)."], "notes_on_the_results": {"notes": ["Through its 4 Se, Mn shares corners with 4 Mn (Mn–Se–Mn 110°) and 4 Ge. Through its 4 Se, Ge shares corners with 8 Mn.", "The formation energy is relative to antiferromagnetic δ-Mn (lower in r²SCAN+rVV10 than its usual form), diamond Ge and trigonal Se.", "Another structure of this formula, a measured one (COD 1536321) in space group Pnma, lies 21 meV per atom below the crystal. That structure has a formation energy of −0.659 eV per atom and 23.4 Å³ per atom, and is listed with 28 atoms in its primitive cell. On its own mesh of k-points, that structure's gap is 0.6 eV in r²SCAN+rVV10 (a full calculation may find another magnetic order, and a gap that differs by about 1 eV).", "The band gap is indirect, from a point near k = (0.46, 0.16, 0) to the zone-boundary point k = (0, 0, 1). The least direct gap lies at the zone-boundary point k = (0.5, 0.5, 0). Here k is in the reciprocal axes of the conventional cell."], "on_the_method": {"known_error": "On compounds with a large volume per atom in our tests, it missed measured formation enthalpies by 0.06 eV per atom and volumes by 1.7% on average. Its competing phases and elements may have used any of our builds. Put on one zero, their energies agreed within 0.13 meV per atom in nine of ten, but about one magnetic run in fifty ended in another state."}}, "run_times": {"relaxation_and_ground_state": ["The learned potential PET-OMat, first guess at the structure, which DFT may not use (7 atoms): 6 s on 4 vCPUs (Intel Xeon).", "r²SCAN+rVV10 single point, 13 runs (spin-polarised): from 9 s (7 atoms, 72 k-points, light settings) to 24 s (7 atoms, 245 k-points) on 4 vCPUs (AMD EPYC), summing to 3.6 min.", "r²SCAN+rVV10 single point (14 atoms, 64 k-points, spin-polarised, light settings): 9 s on 16 vCPUs (AMD EPYC).", "r²SCAN+rVV10 relaxation, 2 runs (7 atoms, spin-polarised): 13 s (5×5×5 k-mesh, 6 steps) and 13 s (75 k-points, 7 steps) on 16 vCPUs (AMD EPYC).", "r²SCAN+rVV10 single point with band energies, 2 runs (7 atoms, 245 k-points, bands at 52 k-points, spin-polarised): 11 to 12 s each on 16 vCPUs (AMD EPYC).", "Together these used 30 vCPU-minutes."]}}